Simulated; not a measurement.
{"formula": "YSc2Cu9", "space_group": "R-3m", "property": "relaxed structure and formation energy", "method": {"name": "r²SCAN", "program": "dft", "known_error": "On alloys and other crystals with few anions or none in our tests, it missed measured formation enthalpies by 0.05 eV per atom and volumes by 1.5% on average. Its competing phases and elements may have used any of our builds. Put on one zero, their energies agreed within 0.13 meV per atom in nine of ten, but about one magnetic run in fifty ended in another state."}, "notes": ["A learned potential took the relaxation's first steps, and DFT finished it. No distortion of lower symmetry was looked for, except any that an order of spins or orbitals brings, so the crystal may be unstable against one.", "The hull is built from a list of measured and predicted phases of these elements, in the same method. Most of those were relaxed by a learned potential and then loosely by DFT, which in a few left the potential's cell as it was.", "In our tests the cohesive energies of 22 transition metals missed by 0.4 eV per atom on average, and a compound carries its elements' errors in proportion.", "The states at the Fermi level are averaged over about 0.1 eV.", "A label such as Cu1 counts that element's sites, in the structure's order.", "The formation energy is relative to hcp Y (ferromagnetic in r²SCAN, unlike the real metal; the moments lower that metal by about 40 meV per Y atom), hcp Sc (ferromagnetic in r²SCAN, unlike the real metal; the moments lower that metal by about 40 meV per Sc atom) and fcc Cu.", "Our list of phases has no other structure of this formula, so none was compared."], "structure": {"cell": {"a": 4.995, "c": 24.331}, "sites": [["Y", "3a", 0, 0, 0], ["Sc", "6c", 0, 0, 0.1443], ["Cu", "3b", 0, 0, 0.5], ["Cu", "6c", 0, 0, 0.3327], ["Cu", "18h", 0.166, 0.834, 0.249]], "relaxed_in": "r²SCAN", "before_relaxation": {"source": "a calculated one from the Alexandria database", "space_group": "R-3m", "cell": {"a": 5.076, "c": 24.343}, "sites": [["Y", "3a", 0, 0, 0], ["Sc", "6c", 0, 0, 0.1442], ["Cu", "3b", 0, 0, 0.5], ["Cu", "6c", 0, 0, 0.3329], ["Cu", "18h", 0.1655, 0.8345, 0.2488]]}}, "values": {"formation_energy_eV_per_atom": -0.216, "energy_above_hull_meV_per_atom": 10, "cohesive_energy_eV_per_atom": 4.15, "band_gap_eV": 0.0, "states_at_fermi_level_per_eV_per_atom": 0.64, "unenhanced_sommerfeld_coefficient_mJ_per_K2_per_mol_of_atoms": 1.5, "density_g_per_cm3": 7.12, "volume_Å3_per_atom": 14.6, "magnetic_order": "none", "dimensions_of_bonding": 3, "is_polar": false, "nearest_neighbours_Å": {"Cu–Cu": 2.47, "Y–Cu": 2.88, "Sc–Cu": 2.89}, "neighbours": {"Y": "18 Cu (6 at 2.88 and 12 at 3.23 Å) and 2 Sc at 3.51 Å", "Sc": "12 Cu (6 at 2.89, 3 at 2.92 and 3 at 2.93 Å), 3 Sc at 3.08 Å and 1 Y at 3.51 Å", "Cu1": "6 Cu at 2.47 Å and 6 Sc at 2.93 Å [icosahedron]", "Cu2": "9 Cu (3 at 2.49, 3 at 2.52 and 3 at 2.88 Å) and 3 Y at 2.88 Å", "Cu3": "7 Cu at 2.47 to 2.52 Å, 3 Sc (2 at 2.89 and 1 at 2.92 Å) and 2 Y at 3.23 Å [icosahedron]"}, "lowest_mixture_of_other_formulas": [{"formula": "Sc2Cu7", "space_group": "C2/m", "share_of_atoms": 0.75, "formation_energy_eV_per_atom": -0.219, "structure_is_from": "our own calculations"}, {"formula": "YCu2", "space_group": "Imma", "share_of_atoms": 0.25, "formation_energy_eV_per_atom": -0.244, "structure_is_from": "the Materials Project"}], "energy_above_that_mixture_meV_per_atom": 10}, "notes_on_the_results": {"notes": ["The relaxed crystal is itself among the listed phases, one from Alexandria.", "No lower state came from starting with parallel or opposed spins."]}, "run_times": {"relaxation_and_ground_state": ["The learned potential PET-MAD, first guess at the structure, which DFT may not use (12 atoms): 11 s on 4 vCPUs (Intel Xeon).", "r²SCAN single point, 8 runs (12 atoms): from 7 s (64 k-points, spin-polarised) to 33 s (196 k-points, spin-polarised, light settings) on 4 vCPUs, summing to 2.8 min.", "r²SCAN single point, 4 runs (24 atoms, spin-polarised, light settings): from 11 s (98 k-points) to 28 s (128 k-points) on 16 vCPUs (AMD EPYC), summing to 75 s.", "r²SCAN relaxation, 2 runs (12 atoms): 9 s (256 k-points, 6 steps) and 19 s (500 k-points, 5 steps) on 16 vCPUs (AMD EPYC).", "r²SCAN single point with band energies (12 atoms, 256 k-points, bands at 150 k-points): 13 s on 16 vCPUs (AMD EPYC).", "Together these used 43 vCPU-minutes."]}}